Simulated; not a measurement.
{"formula": "CsAgPuSe3", "space_group": "Cmcm", "property": "relaxed structure and formation energy", "method": {"name": "r²SCAN+rVV10", "program": "dft", "known_error": "On compounds of Pa to Cm in our tests, with or without rVV10, it missed over 50 measured formation enthalpies by 0.07 to 0.08 eV per atom and 147 volumes by 2.2% on average."}, "notes": ["A learned potential took the relaxation's first steps, and DFT finished it. No distortion of lower symmetry was looked for, except any that an order of spins or orbitals brings, so the crystal may be unstable against one.", "The values with spin–orbit coupling rest on a further run, with no atom moved and the spins started along c. All the others leave it out. With Pa to Cm we haven't tested the coupling's effect on the formation energy against measurement, and it can differ much between functionals and between programs.", "The hull is built from a list of measured and predicted phases of these elements, in the same method. Most of those were relaxed by a learned potential and then loosely by DFT, which in a few left the potential's cell as it was.", "In our tests the cohesive energies of 22 transition metals missed by 0.4 eV per atom on average, and a compound carries its elements' errors in proportion.", "In our tests the cohesive energies of Th to Cm missed by up to 1 eV per atom.", "The density takes Pu's mass number as 244.", "A label such as Se1 counts that element's sites, in the structure's order.", "The formation energy is relative to bcc Cs, fcc Ag, distorted δ-Pu (not its usual form, antiferromagnetic in r²SCAN+rVV10, unlike the real metal) and trigonal Se.", "Our list of phases has no other structure of this formula, so none was compared.", "A partly filled 5f shell has several states in r²SCAN, and a calculation can end in one that is up to 0.1 eV per atom above the lowest, with another gap and another ranking of the magnetic orders.", "The moments on plutonium are the spins alone, without the orbital moment, which opposes the spin and is usually as large or larger. The real moments on plutonium, and their order, may be quite different, or they may vanish. With five 5f electrons plutonium's real moment is about 1 μB at most, and with six it is zero, so a larger spin here doesn't mean a larger real moment.", "Plutonium has no stable isotope, so this crystal is radioactive.", "r²SCAN+rVV10 can choose the wrong magnetic order, or give one to a crystal that really has none."], "caution": "Some of these results are doubtful; see the notes after them.", "values": {"formation_energy_eV_per_atom": -1.337, "energy_above_hull_meV_per_atom": 0, "cohesive_energy_eV_per_atom": 3.96, "band_gap_eV": 0.25, "gap_is_direct": false, "least_direct_gap_eV": 0.46, "density_g_per_cm3": 6.69, "volume_Å3_per_atom": 29.87, "magnetic_order": "antiferromagnetic", "kind_of_order_is_decided_in_this_method": false, "net_moment_μB_per_formula_unit": 0.0, "formation_energy_with_spin_orbit_eV_per_atom": -1.342, "band_gap_with_spin_orbit_eV": 0.21, "dimensions_of_bonding": 3, "is_polar": false, "nearest_neighbours_Å": {"Ag–Se": 2.59, "Pu–Se": 2.86, "Cs–Se": 3.59}, "neighbours": {"Cs": "8 Se (2 at 3.59, 2 at 3.69 and 4 at 3.77 Å)", "Ag": "4 Se (2 at 2.59 and 2 at 2.65 Å) [AgSe₄ tetrahedron, angles 106 to 125°]", "Pu": "6 Se at 2.86 Å [PuSe₆ octahedron, angles 84 to 96°]", "Se1": "2 Ag at 2.65 Å, 2 Pu at 2.86 Å and 2 Cs at 3.59 Å", "Se2": "1 Ag at 2.59 Å, 2 Pu at 2.86 Å and 3 Cs (1 at 3.69 and 2 at 3.77 Å)"}, "shortest_distances_of_other_pairs_Å": {"Ag–Pu": 3.51, "Cs–Ag": 3.92}, "lowest_mixture_of_other_formulas": [{"formula": "CsAg3Se2", "space_group": "C2/m", "share_of_atoms": 0.333, "formation_energy_eV_per_atom": -0.534, "structure_is_from": "the Materials Project"}, {"formula": "CsPuSe2", "space_group": "P6_3/mmc", "share_of_atoms": 0.333, "formation_energy_eV_per_atom": -1.832, "structure_is_from": "Alexandria"}, {"formula": "CsPu2Se6", "space_group": "Immm", "share_of_atoms": 0.25, "formation_energy_eV_per_atom": -1.423, "structure_is_by_analogy": true}, {"formula": "PuSe2", "space_group": "P2_1/c", "share_of_atoms": 0.083, "formation_energy_eV_per_atom": -1.658, "structure_is_by_analogy": true}], "energy_above_that_mixture_meV_per_atom": -54}, "structure": {"cell": {"a": 4.26, "b": 15.513, "c": 10.848}, "sites": [["Cs", "4c", 0, 0.2547, 0.25], ["Ag", "4c", 0, 0.5426, 0.25], ["Pu", "4a", 0, 0, 0], ["Se", "4c", 0, 0.9412, 0.25], ["Se", "8f", 0, 0.3804, 0.5387]], "relaxed_in": "r²SCAN+rVV10", "before_relaxation": {"source": "a guess, made by putting other elements into another crystal's structure, and relaxing or resizing it with learned potentials", "space_group": "Cmcm", "cell": {"a": 4.281, "b": 15.995, "c": 10.907}, "sites": [["Cs", "4c", 0, 0.2554, 0.25], ["Ag", "4c", 0, 0.5414, 0.25], ["Pu", "4a", 0, 0, 0], ["Se", "4c", 0, 0.9425, 0.25], ["Se", "8f", 0, 0.3833, 0.5391]]}}, "notes_on_the_results": {"notes": ["Through its 4 Se, Ag shares edges with 4 Pu, and corners with 2 Ag (Ag–Se–Ag 107°). Through its 6 Se, Pu shares edges with 4 Ag and 2 Pu, and corners with 2 Pu (Pu–Se–Pu 143°). That count leaves out Cs.", "The relaxed crystal is itself among the listed phases, one built by analogy with a form of CsAgUSe₃.", "The magnetic order is undecided, since the lowest states are too close to rank with confidence.", "Its gap is called direct or indirect in the zone of the magnetic cell, which is twice as large as the crystal's primitive cell and folds its bands. r²SCAN puts the filled 5f levels of plutonium too high and the empty ones too low, so the real gap may be much wider than r²SCAN's.", "Spin–orbit coupling changes the gap by at most a third, and on average narrows the direct gaps by under a third of the least one, so the bands are taken not to be inverted by it. Its band edges weren't searched for again with spin–orbit coupling, so its gap with that may be too wide."]}, "run_times": {"relaxation_and_ground_state": ["The learned potential PET-OMat, first guess at the structure, which DFT may not use (12 atoms): 9 s on 4 vCPUs (AMD EPYC).", "r²SCAN+rVV10 single point, 3 runs (12 atoms, 48 k-points, spin-polarised): from 2.0 min (light settings) to 2.8 min on 4 vCPUs (Intel Xeon), summing to 7.0 min.", "r²SCAN+rVV10 single point, 11 runs (spin-polarised): from 29 s (24 atoms, 24 k-points, light settings) to 2.0 min (24 atoms, 60 k-points) on 16 vCPUs, summing to 10 min.", "r²SCAN+rVV10 relaxation (12 atoms, 81 k-points, spin-polarised, 7 steps): 2.5 min on 16 vCPUs (AMD EPYC).", "r²SCAN+rVV10 single point with band energies, 4 runs (24 atoms, spin-polarised): from 53 s (60 k-points, bands at 6 k-points) to 1.9 min (60 k-points, bands at 65 k-points) on 16 vCPUs, summing to 5.9 min.", "r²SCAN+rVV10+SOC single point with band energies (24 atoms, 20 k-points, bands at 12 k-points): 22 min on 16 vCPUs (Intel Xeon).", "Together these used 11 vCPU-hours."]}}